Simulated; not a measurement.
{"formula": "Au2PdSn", "space_group": "P4/mmm", "property": "Mössbauer parameters", "of": {"nucleus": "197Au"}, "method": {"name": "r²SCAN", "program": "dft", "known_error": "Those of linear gold(I) were 11 to 38% too small, and those of square-planar gold(III) up to 1.9 mm/s off, most of all where the measured one is near zero."}, "notes": ["Spin–orbit coupling is left out, which can move the gradients at and beside Au and Sn. In our tests it moved some heavy elements' by next to nothing, and Bi's in Bi₂Se₃ by over half."], "structure": {"cell": {"a": 4.078, "c": 4.289}, "sites": [["Au", "2e", 0, 0.5, 0.5], ["Pd", "1a", 0, 0, 0], ["Sn", "1c", 0.5, 0.5, 0]], "relaxed_in": "r²SCAN", "starting_structure": "a calculated one from the Alexandria database"}, "values": {"sites": {"Au": {"isomer_shift_mm_per_s": null, "quadrupole_splitting_mm_per_s": -1.29, "Vzz_1e21_V_per_m2": -12.2, "asymmetry": 0.01, "Vzz_axis": "at right angles to c"}}}, "ground_state": {"method": "r²SCAN", "program": "dft", "energy_above_hull_meV_per_atom": 101, "magnetic_order": "none"}, "notes_on_the_results": {"notes": ["The parameters are for atoms at rest. Velocities are for the γ ray of 77.3 keV. The splitting has the sign of eQVzz, for the ground level's tabulated quadrupole moment Q of +547 mb (Stone, IAEA, INDC(NDS)-0833, 2021).", "At Au the isomer shift comes out as +0.18 mm/s.", "By Löwdin's projections in the DFT code, Au's d orbitals hold 9.71 electrons, and dxy + dx²−y² − (dxz + dyz)/2 − dz² is −0.04, with z along the axis of Vzz. These counts move charge from anions to cations, so they compare only between sites with like neighbours, and to about 0.03 electron. A positive imbalance makes Vzz more positive, but uneven p orbitals, which aren't counted, often outweigh it.", "The isomer shift is against a source in Pt, from the density at the nucleus by a straight line that is fitted to the measured shifts of 12 sites. It misses those by nearly a fifth of their range, so the shift isn't given as a value."]}, "run_times": {"this_property": ["r²SCAN single point with electric field gradients (4 atoms, 14,112 k-points): 2.4 min on 4 vCPUs (Intel Xeon).", "r²SCAN single point with electric field gradients on a coarser k-mesh as a check (4 atoms, 5,200 k-points): 77 s on 4 vCPUs (Intel Xeon).", "r²SCAN single point (4 atoms, 2,816 k-points): 29 s on 4 vCPUs (Intel Xeon).", "Together these used 17 vCPU-minutes."]}}